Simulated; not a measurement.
{"formula": "SnP", "space_group": "I4mm", "property": "plasma frequency and Fermi velocity", "method": {"name": "r²SCAN", "program": "The DFT code and BoltzTraP2 26.3.1", "known_error": "In our tests on 28 metals, its plasma frequencies missed the measured ones by 13% in the median and were mostly too high, most of all in the magnets Fe and FeSn, at 1.7 and 2.6 times the measured."}, "notes": ["BoltzTraP2 interpolated the bands from 405 irreducible k-points. The sums over the Fermi surface are at 300 K, without spin–orbit coupling. The plasma frequency is Drude's, unscreened. All electrons are taken to have one mean free path λ, which isn't calculated. Correlations that make electrons heavier are left out.", "The remaining notes are on the crystal's structure and ground state.", "The measured crystal that matches it was made under high pressure, and may be only metastable at normal pressure.", "A real form can lie above another if it is made at high pressure or temperature. DFT can also misrank two forms, as r²SCAN puts rutile above anatase, and hcp Co above bcc."], "caution": "The crystal's structure or ground state is in some doubt; see the notes after the results.", "structure": {"cell": {"a": 3.835, "c": 6.092}, "sites": [["Sn", "2a", 0, 0, 0], ["P", "2a", 0, 0, 0.4282]], "relaxed_in": "r²SCAN", "starting_structure": "a measured one from the Crystallography Open Database"}, "values": {"plasma_frequency_eV": 7.41, "rms_fermi_velocity_1e5_m_per_s": 13.9, "resistivity_times_mean_free_path_1e-16_ohm_m2": 12.7, "lowest_plasma_frequency_eV": 2.88, "highest_plasma_frequency_eV": 8.85, "resistivity_times_mean_free_path_along_best_axis_1e-16_ohm_m2": 8.98, "resistivity_times_mean_free_path_along_worst_axis_1e-16_ohm_m2": 71.1}, "ground_state": {"method": "r²SCAN", "program": "dft", "energy_above_hull_meV_per_atom": 41, "magnetic_order": "none"}, "notes_on_the_results": {"notes": ["The plasma frequency is 8.85 eV in the ab plane and 2.88 along c, with a root mean square of 7.41.", "The resistivity times λ is 8.98 × 10⁻¹⁶ Ω m² in the ab plane and 71.1 along c, with a harmonic mean of 12.7.", "The remaining notes are on the crystal's structure and ground state.", "The crystal lies 41 meV per atom above another structure of this formula, one from our own calculations in space group P-3."]}, "run_times": {"this_property": ["r²SCAN single point with band energies, 3 runs (2 atoms, 10×10×10 k-mesh): from 5 s (bands at 163 k-points) to 7 s (bands at 405 k-points) on 4 vCPUs, summing to 18 s.", "BoltzTraP2, band interpolation and Boltzmann transport, 2 runs (2 atoms, 1 band): 4 s (163 irreducible k-points) and 5 s (405 irreducible k-points) on 4 vCPUs (AMD EPYC).", "Together these used 1.8 vCPU-minutes."]}}